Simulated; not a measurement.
{"formula": "Na2ZnPd2O6", "space_group": "C2/m", "property": "spin–orbit splittings at the band edges", "method": {"name": "r²SCAN with spin–orbit coupling", "program": "dft", "known_error": "In our tests on 11 semiconductors with no atom heavier than tellurium, r²SCAN's split-off energies were typically 5% under the measured ones (in Carrier and Wei, arXiv:cond-mat/0403409), while its gaps are usually too narrow, and its spin splittings have had only one test against measurement (Sakano et al., arXiv:1205.3005)."}, "notes": ["The bands, and so the gap, were made self-consistent with spin–orbit coupling, with no atom moved.", "The crystal has an inversion, which with time reversal keeps every level twofold, so no band's spins are split.", "Coordinates of k are in the reciprocal axes of the conventional cell.", "The remaining notes are on the crystal's structure and ground state.", "The gap of an oxide of Zn, Cd, In or tetravalent Sn in r²SCAN is often half the real one."], "structure": {"cell": {"a": 5.224, "b": 9.189, "c": 5.647, "beta": 107.57}, "sites": [["Na", "4g", 0, 0.1625, 0], ["Zn", "2c", 0, 0, 0.5], ["Pd", "4h", 0, 0.3346, 0.5], ["O", "4i", 0.275, 0, 0.3059], ["O", "8j", 0.2349, 0.1763, 0.6963]], "relaxed_in": "r²SCAN", "starting_structure": "a calculated one from the Alexandria database"}, "values": {"r²SCAN_gap_without_the_coupling_eV": 1.69, "r²SCAN_gap_with_the_coupling_eV": 1.7, "valence_top_at": "near k = (0.27, 1, −0.1)", "conduction_bottom_at": "near k = (0.71, 0, −0.33)", "valence_spin_splitting_meV": 0, "valence_spin_splitting_coefficient_α_eV_Å": 0, "conduction_spin_splitting_meV": 0, "conduction_spin_splitting_coefficient_α_eV_Å": 0}, "ground_state": {"method": "r²SCAN", "program": "dft", "energy_above_hull_meV_per_atom": 0, "magnetic_order": "none"}, "notes_on_the_results": {"notes": ["Without the coupling, neither edge is a threefold level that lies clear of the other bands, so no split-off energy is given."]}, "run_times": {"this_property": ["r²SCAN+SOC single point with band energies (11 atoms, 80 k-points, with a search for the band edges over many further k-points): 13 s on 16 vCPUs (AMD EPYC)."]}}